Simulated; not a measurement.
{"formula": "Ba8InAl2", "space_group": "Immm", "property": "magnetic ground state among collinear orders", "method": {"name": "r²SCAN", "program": "dft", "known_error": "On metals with no moment on V to Ni or in an f shell in our tests, it told rightly whether a magnet has a net moment or is an antiferromagnet in 4 of 7, gave moments to 7 of 18 that have no magnetic order, and made weak magnets' moments several times too large. Its competing phases and elements may have used any of our builds. Put on one zero, their energies agreed within 0.13 meV per atom in nine of ten, but about one magnetic run in fifty ended in another state."}, "notes": ["The moments are spins alone, and a site's is that within a sphere whose radius is about 0.4 of its atom's shortest bond.", "A label such as Ba1 counts that element's sites, in the structure's order.", "The polarisation is averaged over about 0.1 eV."], "caution": "Some of these results are doubtful; see the notes after them.", "values": {"magnetic_order": "ferromagnetic", "kind_of_order_is_decided_in_this_method": false, "net_moment_μB_per_formula_unit": 1.12, "magnetisation_T": 0.027, "site_moments_μB": {"Ba1": 0.07, "Ba2": 0.09, "Ba3": 0.03, "In": -0.04, "Al": -0.07}, "spin_polarisation_at_fermi_level_percent": 26, "list_of_orders": [{"order": "parallel spins", "energy_meV_per_magnetic_atom": 0}, {"order": "no moments", "energy_meV_per_magnetic_atom": 15.8}]}, "structure": {"cell": {"a": 5.851, "b": 9.321, "c": 17.503}, "sites": [["Ba", "4g", 0, 0.3123, 0], ["Ba", "4i", 0, 0, 0.1471], ["Ba", "8l", 0, 0.2188, 0.3429], ["In", "2b", 0, 0.5, 0.5], ["Al", "4j", 0.5, 0, 0.3127]], "relaxed_in": "r²SCAN", "starting_structure": "a calculated one from the Alexandria database"}, "ground_state": {"method": "r²SCAN", "program": "dft", "energy_above_hull_meV_per_atom": 66}, "notes_on_the_results": {"notes": ["By their coarse meshes of k-points, the list's energies can be several meV off.", "The magnetic order is undecided, since a rougher run with opposed spins, which are slight within the atomic spheres, ended near or below parallel spins and wasn't followed up. The values are for the lowest of the other states. DFT often gives a metal weak moments that the real one lacks, so this one's may not be real.", "No state is clearly lower than this one, of those found from seven collinear starts. The list's distances and energies, per magnetic atom, are from rougher runs with fewer k-points, on the structure relaxed from parallel spins. With the two compared states relaxed and with the full k-points, the best other state lies 13.0 meV per magnetic atom higher. One rougher run, whose opposed spins are slight within the atomic spheres, ended 1.1 meV per magnetic atom above parallel spins, and isn't counted among the other states. So parallel spins may lead by less or not at all. The atoms that count as magnetic here are half of the Ba, all of the In and all of the Al."]}}